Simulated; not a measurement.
{"formula": "FeCo2NiN", "space_group": "P4/mmm", "property": "magnetocrystalline anisotropy and orbital moments", "method": {"name": "r²SCAN with spin–orbit coupling, in the projected form, by second variation, summed by tetrahedra, without the spins' canting", "program": "dft", "known_error": "On 20 ferromagnetic metals in our tests, given their measured structures and orders, it had the measured easy direction for 16 and the anisotropy constant within a factor of two for 10, but another order can reverse its sign. r²SCAN has no unique form for spins that can tilt. On 60 random magnets with small cells, in the DFT code but with smearing, older PAW data and coarser k-meshes, the spin–orbit part in its multicollinear form, which we trust less, differed from the projected form's by a median of 21%, and had the other sign for 6."}, "notes": ["The anisotropy is for 0 K, and includes the dipolar energy. We haven't tested the orbital moments against measurements.", "The remaining notes are on the crystal's structure and ground state.", "r²SCAN can give a metal moments that are too large, or that the real one lacks, and can choose the wrong order."], "structure": {"cell": {"a": 3.687, "c": 3.796}, "sites": [["Fe", "1a", 0, 0, 0], ["Co", "2e", 0, 0.5, 0.5], ["Ni", "1c", 0.5, 0.5, 0], ["N", "1b", 0, 0, 0.5]], "relaxed_in": "r²SCAN", "starting_structure": "a calculated one from the Alexandria database"}, "values": {"anisotropy_constant_MJ_per_m3": -1.06, "anisotropy_energy_meV_per_magnetic_atom": -0.085, "easy_plane_at_right_angles_to": "c", "direction_is_clear_of_the_k_point_error": true, "field_that_turns_it_out_of_the_plane_T": 1.8, "spin_magnetisation_T": 1.52, "orbital_moments_μB": {"spins along c": {"Fe": 0.058, "Co": 0.041, "Ni": 0.058, "N": 0.004}, "spins along a": {"Fe": 0.041, "Co": 0.061, "Ni": 0.06, "N": 0.003}}}, "ground_state": {"method": "r²SCAN", "program": "dft", "energy_above_hull_meV_per_atom": 93, "magnetic_order": "ferromagnetic"}, "notes_on_the_results": {"notes": ["Spin–orbit coupling is added to the collinear state by second variation. In r²SCAN the spin moments within atomic spheres are Fe 2.66, Co 1.54, Ni 0.84, N 0.10 μB. The magnetic atoms are taken to be those of Fe, Co and Ni.", "The spins lie in the plane at right angles to c. Along c they cost 0.085 meV per magnetic atom more, so K = −1.06 MJ/m³, to within about 0.06 from the k-points and how they are summed.", "In meV per magnetic atom, the energy along a less that along c is made of −0.081 from spin–orbit coupling in second variation with smearing, −0.010 from removing the smearing and +0.006 from the dipolar fields between the atoms (without a sample's shape). Half the change in each element's spin–orbit energy is Fe −0.052, Co −0.054, Ni +0.025, N +0.000. That splits what two elements cause together equally between them, and would add up to the first part if second order were exact.", "Orbital moments are means over a site's atoms, projected on orthogonalised (Löwdin) atomic orbitals, in second variation, and positive where parallel to the atom's spin.", "As a magnet it has no easy axis, and so no magnetic hardness.", "The dipolar part is summed over the spin density of the run without spin–orbit coupling. It leaves out each atom's field on itself, taking an atom to be all the points that lie nearest to it. With touching spheres as the atoms, it would be +0.004 meV per magnetic atom, in place of +0.006.", "In its projected form, r²SCAN sees the spin density only along the direction that is being tested, so a tilt of the spins away from that direction has no exchange field. Symmetry lets the spins cant when they lie along some of these directions. The projected form leaves out the energy of that canting, which can exceed the whole anisotropy, and reverse its sign.", "The finest k-mesh has 18,522 points. The directions' energies are summed on it by tetrahedra, which have no smearing but converge more slowly with the k-mesh. The density, the spin and orbital moments and the elements' shares have a Gaussian smearing of 0.1 eV. The PAW data and the cutoff, of 561 eV, are the defaults of the DFT code."]}, "run_times": {"this_property": ["r²SCAN single point (5 atoms, 686 k-points, spin-polarised): 12 s on 4 vCPUs (Intel Xeon).", "NumPy and SciPy, dipolar sum over the spin density: 2 s on 4 vCPUs (Intel Xeon).", "r²SCAN single point with force-theorem magnetic anisotropy, continued from the converged state, 2 runs (5 atoms, 686 k-points, spin-polarised): 65 s (5,488-point k-mesh for the non-self-consistent bands) and 2.2 min (18,522-point k-mesh for the non-self-consistent bands) on 4 vCPUs (Intel Xeon).", "Together these used 14 vCPU-minutes."]}}